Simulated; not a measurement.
{"property": "how strain changes a hop's barrier", "host": "hexagonal La2O3", "formula": "La2O3", "defect": "B on a site of La paired with a vacancy of La", "symbol": "B_La–v_La", "method": "Plane-wave PAW DFT, in a supercell of 120 sites with one k-point away from Γ, Gaussian smearing of 0.01 eV and no symmetry, at 0 K and without vibrations, dispersion or spin–orbit coupling. The starts are the lowest form and the highest saddle of the lowest path for long-range travel that a search with elastic bands had found in r²SCAN, without strain and with an older build. That path keeps the vacancy within 5.6 Å of the guest. r²SCAN relaxed the atoms to 0.005 eV/Å without strain, and to 0.01 at each strain of the series. The saddle, to twice those forces, came from a minimum-mode search that tested its curvature and order once but not its ends, and was mostly followed by relaxations across that mode and our own Newton steps along it. HSE06 and PBEsol each moved the atoms again, without strain. Each method has its own lattice and elastic constants, and its cutoff's middle is 570 eV in r²SCAN, 510 eV in HSE06 and 510 eV in PBEsol. Each relaxed cell was searched for lower electronic states. A strained one starts from the unstrained structure and magnetic order, so another form may come lower under strain. Dipoles come from the stress less the perfect supercell's, averaged over the defect's own symmetry. Charged formation energies have Kumagai and Oba's correction, with r²SCAN's static permittivity and its slope in the strain. Their dipoles take the band edge's own slope, in place of the program's estimated offset. A barrier is a plain difference of energies.", "known_error": "This kind missed its check against measurements. The main methods missed five measured migration volumes, all small, by 93% of their mean size on average. Only one was in a host with a gap, germanium, where r²SCAN has the right sign but over twice the size. No saddle's anisotropy was checked. A migration volume can depend on the supercell's size, mostly in oxides and Ge. In r²SCAN a larger supercell changed 13 of 77 migration volumes by over 10% and 0.5 Å³, with a median of 19% among those. Ten of them were among the 32 in oxides, and two among the five in Ge.", "definitions": "Strain and stress are positive in tension. The conventional cell's a lies along x and its b in the plane of x and y, and tensors are listed as xx, yy, zz, yz, xz and xy. The elastic dipole is minus the formation energy's slope in the strain, with the atoms' chemical potentials fixed. The relaxation volume is that energy's slope in the pressure, where 1 Å³ is 6.24 meV/GPa. It's the crystal's change of volume at a fixed number of sites. An atom's listed neighbours are only its nearest, and may leave out bonds that are over about a tenth longer. So these volumes and the series leave out the new site that a vacancy's atom may take elsewhere, which its formation volume and enthalpy would include. A charged defect's values depend on where its electrons go, and have the Fermi level tied to the valence band's top unless they name the conduction band. Where a strain splits either edge, dipoles and slopes take its mean. In this host two valleys of the valence band's top are nearly level, so its slope is a blend of theirs. The barrier is the saddle's energy over the lowest form's, which needn't lie beside it, and leaves out the defect's formation. The migration dipole is the saddle's less the mean over the lowest form's orientations, and a positive migration volume means that pressure raises the barrier. Under biaxial strain the crystal is a film on the named plane with a free face, and under uniaxial stress a bar along the named direction with free sides, both by linear elasticity. Slopes are for the printed orientation under each equivalent plane or direction. The series takes at each sign the one that lowers the energy most, as if the defect could turn, and does so for the form and the saddle separately, so it gives the easiest copy of this hop, which needn't be enough for long-range travel. The barrier's slopes hold only while a strain splits the lowest form's orientations by less than kT.", "notes": ["Another form lay within 0.15 eV of the lowest, and could fall below it under strain.", "This charge needn't be the stable one at a given Fermi level.", "The series changes the barrier by more than the margin at which the search met another saddle on this path. No such rival was strained, so at the larger strains this needn't be the barrier to travel.", "Without strain, one such path runs only within one plane, or any equivalent one, and the search found none as low that spreads further.", "In r²SCAN the correction for the charge's images gives +4 Å³ of the relaxation volume of the lowest form, which is less sure for that.", "In r²SCAN the correction for the charge's images gives +4 Å³ of the relaxation volume of the saddle, which is less sure for that.", "At a biaxial strain of +2% in r²SCAN, the saddle may have changed its form, as an atom moved 0.33 Å.", "The series has no value for the saddle at a biaxial strain of -2%, a biaxial strain of -1% and a uniaxial strain of -1%, since the search left this saddle."], "host_crystal": {"space_group": "P-3m1", "a_b_c_Å": {"r²SCAN": [3.935, 3.935, 6.127], "HSE06": [3.919, 3.919, 6.139], "PBEsol": [3.906, 3.906, 6.041]}, "volume_per_atom_Å3": {"r²SCAN": 16.43, "HSE06": 16.33, "PBEsol": 15.97}, "bulk_modulus_GPa": {"r²SCAN": 116, "HSE06": 117, "PBEsol": 117}, "elastic_constants_in_r²SCAN_GPa": {"C11": 212, "C12": 127, "C13": 85, "C14": 31, "C24": -31, "C33": 134, "C44": 64, "C56": 31, "C66": 43}, "band_gap_eV": {"r²SCAN": 4.23, "HSE06": 5.28, "PBEsol": 3.77}, "gap_under_pressure_meV_per_GPa": {"r²SCAN": 1.8, "HSE06": 5.2, "PBEsol": 2.1}}, "lowest_form": {"charge": -3, "net_spin_μB": 0, "structure_in_r²SCAN": {"point_group_within_0.1_Å": "1", "in_words": "One B lies between the sites, with 3 O at 1.38 to 1.39 Å and 1 La at 3.00 Å. One O lies between the sites, with 1 B at 1.39 Å and 3 La at 2.60 to 2.69 Å. A site of O, which in the perfect crystal has 4 neighbours at a mean 2.39 Å, is empty, with 3 La at 2.45 to 2.56 Å from its middle. A site of La, which in the perfect crystal has 7 neighbours at a mean 2.53 Å, is empty, with 1 O at 2.29 Å, 2 O at 2.50 to 2.59 Å, 1 O at 2.84 Å and 3 O at 3.05 to 3.17 Å from its middle. A site of La, which in the perfect crystal has 7 neighbours at a mean 2.53 Å, is empty, with 1 O at 2.01 Å, 2 O at 2.39 to 2.48 Å, 2 O at 3.02 to 3.10 Å and 1 O at 3.46 Å from its middle. The host's other largest moves are O by 1.01 Å, O by 0.72 Å, O by 0.65 Å and La by 0.59 Å.", "nearest_atoms_Å": ["O -0.46 -0.04 0.72", "B 0.37 -0.02 -0.39", "O 1.68 0.39 -0.24", "O -0.12 -0.48 -1.61", "La -1.89 -1.98 -0.28", "O 0.01 3.88 0.45", "O 4.06 -3.07 0.42", "La -1.91 0.32 2.88", "La -4.03 1.64 -0.45", "O -0.11 -3.16 0.44", "La 1.69 0.27 2.29", "O 0.05 1.60 3.13", "O -2.27 2.72 -1.89", "O 4.20 -0.56 -1.98", "O 1.93 -4.48 -1.96", "O 2.25 2.90 -2.00", "O 2.00 -1.91 2.85"]}, "Bader_charges_and_volumes_in_r²SCAN": "B +2.40 e and 1.8 Å³; O -1.57 e and 17.5 Å³; the perfect host's La +2.09 e and 18.8 Å³; the perfect host's O -1.39 e and 14.8 Å³", "elastic_dipole_eV": {"r²SCAN": [11.4, 16.1, 0.6, -3.3, -3.0, 0.8], "HSE06": [12.5, 17.4, 4.6, -3.4, -3.0, 1.0], "PBEsol": [8.3, 13.0, 4.4, -3.2, -3.1, 0.5]}, "relaxation_volume_Å3": {"r²SCAN": 7.5, "HSE06": 11.7, "PBEsol": 9.1}, "relaxation_volume_with_the_Fermi_level_at_the_conduction_band_Å3": {"r²SCAN": 6.6, "HSE06": 9.2, "PBEsol": 8.1}}, "saddle": {"charge": -3, "net_spin_μB": 0, "structure_in_r²SCAN": {"point_group_within_0.1_Å": "1", "in_words": "One B has 3 O at 1.38 to 1.42 Å and 1 La at 2.87 Å, and lies 1.08 Å from a site of La, which in the perfect crystal has 7 neighbours at a mean 2.53 Å. One O has 1 B at 1.38 Å, 1 La at 2.42 Å, 1 La at 2.72 Å and 1 La at 2.89 Å, and lies 1.16 Å from a site of O, which in the perfect crystal has 4 neighbours at a mean 2.39 Å. One La lies between the sites, with 4 O at 2.21 to 2.46 Å and 1 B at 2.87 Å. A site of La, which in the perfect crystal has 7 neighbours at a mean 2.53 Å, is empty, with 3 O at 2.10 to 2.28 Å and 4 O at 3.00 to 3.23 Å from its middle. A site of La, which in the perfect crystal has 7 neighbours at a mean 2.53 Å, is empty, with 2 O at 2.31 Å, 4 O at 2.86 to 3.10 Å and 1 O at 3.42 Å from its middle. The host's other largest moves are O by 0.97 Å, O by 0.58 Å, O by 0.58 Å and O by 0.54 Å.", "nearest_atoms_Å": ["O 0.69 -0.62 -1.13", "La -0.32 0.65 0.66", "B 0.96 -1.72 -0.33", "O 1.89 -2.72 -0.56", "O 0.35 -1.69 0.96", "O 1.85 1.35 1.00", "O -1.65 1.39 2.26", "O -1.56 3.54 -0.24", "O -3.45 0.31 -0.22", "La 2.47 1.42 -1.38", "O 2.84 -0.83 -2.84", "O 0.55 2.50 -2.63", "La 0.21 0.18 -3.86", "O 2.55 -1.02 3.49", "O -3.84 2.70 -2.76", "O -1.67 -1.29 3.60", "O -1.93 -1.04 -2.96", "O 0.55 2.87 3.61"]}, "Bader_charges_and_volumes_in_r²SCAN": "B +2.40 e and 1.7 Å³; O -1.56 e and 16.4 Å³; La +2.10 e and 22.8 Å³", "elastic_dipole_eV": {"r²SCAN": [7.3, 1.0, 3.4, 4.9, -2.5, -0.5], "HSE06": [9.4, 2.7, 8.2, 4.8, -2.4, -0.1], "PBEsol": [4.0, -2.4, 7.0, 4.6, -2.5, -0.4]}, "relaxation_volume_Å3": {"r²SCAN": 5.1, "HSE06": 10.1, "PBEsol": 6.6}, "relaxation_volume_with_the_Fermi_level_at_the_conduction_band_Å3": {"r²SCAN": 4.2, "HSE06": 7.6, "PBEsol": 5.6}}, "hop": {"largest_moves_between_its_ends": "La by (1.8, -0.9, 3.0) Å", "barrier_eV": {"r²SCAN": 1.49, "HSE06": 1.57, "PBEsol": 1.52}, "migration_dipole_eV": {"r²SCAN": [-6.5, -12.7, 2.8, 4.9, -2.5, -0.5], "HSE06": [-5.5, -12.2, 3.7, 4.8, -2.4, -0.1], "PBEsol": [-6.7, -13.0, 2.6, 4.6, -2.5, -0.4]}, "migration_volume_Å3": {"r²SCAN": -2.4, "HSE06": -1.6, "PBEsol": -2.4}, "slopes_of_the_barrier": {"meV_per_%_of_biaxial_strain": {"(0 0 1)": {"r²SCAN": 228, "HSE06": 222, "PBEsol": 230}}, "meV_per_%_of_strain_under_uniaxial_stress": {"[1 0 0]": {"r²SCAN": 32, "HSE06": 26, "PBEsol": 29}, "[1 1 0]": {"r²SCAN": 39, "HSE06": 26, "PBEsol": 43}, "[0 1 0]": {"r²SCAN": 60, "HSE06": 61, "PBEsol": 65}}}, "classical_rates_with_an_assumed_prefactor_of_1e13_per_s": {"at_400_°C": {"log10_of_hops_per_s": {"r²SCAN": 1.8, "HSE06": 1.3, "PBEsol": 1.6}, "factor_at_1_GPa_of_pressure": {"r²SCAN": 1.3, "HSE06": 1.2, "PBEsol": 1.3}, "range_of_the_methods_in_decades": 0.6}}}, "agreement_of_the_methods": "Each of the defect's volumes and slopes has 3 methods. Of the 9 that aren't close to zero, they agree on every sign, and their range is a median 35% of the largest size.", "series_in_r²SCAN": {"hydrostatic_pressure": {"volume_change_%": [-1.5, 0.0, 1.5], "pressure_GPa": [1.79, 0.0, -1.68], "lowest_form": {"mean_distance_from_B_to_its_3_nearest_O_Å": [1.387, 1.389, 1.39], "mean_distance_from_an_empty_site_of_La_to_its_neighbours_less_any_that_has_left_its_site_Å": [2.739, 2.766, 2.793]}, "saddle": {"mean_distance_from_B_to_its_3_nearest_O_Å": [1.394, 1.395, 1.396], "mean_distance_from_an_empty_site_of_La_to_its_neighbours_less_any_that_has_left_its_site_Å": [2.765, 2.787, 2.81]}, "barrier_eV": [1.464, 1.492, 1.513]}, "biaxial_strain_on_(0 0 1)": {"strain_%": [-2.0, -1.0, 0.0, 1.0, 2.0], "stress_GPa": [-5.02, -2.41, 0.0, 2.2, 4.2], "volume_change_per_unit_strain": 0.73, "lowest_form": {"mean_distance_from_B_to_its_3_nearest_O_Å": [1.387, 1.388, 1.389, 1.389, 1.389], "mean_distance_from_an_empty_site_of_La_to_its_neighbours_less_any_that_has_left_its_site_Å": [2.744, 2.754, 2.766, 2.779, 2.792]}, "saddle": {"mean_distance_from_B_to_its_3_nearest_O_Å": [null, null, 1.395, 1.395, 1.396], "mean_distance_from_an_empty_site_of_La_to_its_neighbours_less_any_that_has_left_its_site_Å": [null, null, 2.787, 2.799, 2.814]}, "barrier_eV": [null, null, 1.492, 1.698, 1.845]}, "uniaxial_stress_along_[1 0 0]_unless_another_is_named": {"strain_%": [-1.0, 0.0, 1.0], "stress_GPa": [-0.89, 0.0, 0.87], "volume_change_per_unit_strain": 0.14, "lowest_form": {"direction": ["[0 1 0]", null, "[1 1 0]"], "mean_distance_from_B_to_its_3_nearest_O_Å": [1.39, 1.389, 1.389], "mean_distance_from_an_empty_site_of_La_to_its_neighbours_less_any_that_has_left_its_site_Å": [2.767, 2.766, 2.771]}, "saddle": {"mean_distance_from_B_to_its_3_nearest_O_Å": [null, 1.395, 1.395], "mean_distance_from_an_empty_site_of_La_to_its_neighbours_less_any_that_has_left_its_site_Å": [null, 2.787, 2.784]}, "barrier_eV": [null, 1.492, 1.553]}}, "run_times": ["r²SCAN relaxation and search for lower states of the perfect supercell, in the DFT code (120 atoms): 177 s on 8 vCPUs (AMD EPYC).", "r²SCAN relaxation and search for lower states, in the DFT code (119 atoms): 178 s on 8 vCPUs (AMD EPYC).", "r²SCAN relaxations and searches for lower states under strain of the perfect supercell, in the DFT code, 5 runs (120 atoms): 315 to 698 s each on 8 vCPUs (AMD EPYC).", "r²SCAN relaxations and searches for lower states under strain, in the DFT code (119 atoms): 2,094 s on 8 vCPUs (AMD EPYC).", "r²SCAN saddle search and search for lower states, in the DFT code (119 atoms): 715 s on 8 vCPUs (AMD EPYC).", "r²SCAN saddle searches and searches for lower states under strain, in the DFT code (119 atoms): 2,932 s on 8 vCPUs (AMD EPYC).", "HSE06 relaxation and search for lower states of the perfect supercell, in the DFT code (120 atoms): 48 s on one H200.", "HSE06 relaxation and search for lower states, in the DFT code (119 atoms): 31 s on one H200.", "HSE06 saddle search and search for lower states, in the DFT code (119 atoms): 43 s on one H200.", "PBEsol relaxation and search for lower states of the perfect supercell, in the DFT code (120 atoms): 154 s on 8 vCPUs (AMD EPYC).", "PBEsol relaxation and search for lower states, in the DFT code (119 atoms): 187 s on 8 vCPUs (AMD EPYC).", "PBEsol saddle search and search for lower states, in the DFT code (119 atoms): 137 s on 8 vCPUs (AMD EPYC)."]}